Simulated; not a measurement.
{"formula": "Cs3NaTh2Te6", "space_group": "C2/m", "property": "Bader charges", "method": {"name": "r²SCAN+rVV10, with Bader's analysis of the density", "program": "our DFT code", "known_error": "In our tests on over 100 crystals, our DFT code's and VASP's mean charges of an element differed by 0.01 e in the median, and by about 0.3 e at most, in perchlorates, where our DFT code's match a calculation with all the electrons."}, "notes": ["A Bader charge is not an oxidation state: in a salt it's usually smaller, and in an alloy it also counts how the atoms share the space.", "Our own script averages the atoms' charges, and gives any maximum of the density on a bond between two like atoms of a non-metal or metalloid to those atoms.", "The values leave out spin–orbit coupling.", "The remaining notes are on the crystal's structure and ground state.", "The gap in r²SCAN+rVV10 is typically 20 to 30% too narrow, by our tests."], "structure": {"cell": {"a": 22.308, "b": 4.659, "c": 10.319, "beta": 110.8}, "sites": [["Cs", "2a", 0, 0, 0], ["Cs", "4i", 0.3443, 0, 0.6754], ["Na", "2c", 0, 0, 0.5], ["Th", "4i", 0.3378, 0, 0.1784], ["Te", "4i", 0.1672, 0, 0.6229], ["Te", "4i", 0.1807, 0, 0.0475], ["Te", "4i", 0.48, 0, 0.2665]], "relaxed_in": "r²SCAN+rVV10", "starting_structure": "a calculated one from the Alexandria database"}, "values": {"mean_charges_e": {"Cs": 0.76, "Na": 0.86, "Th": 2.06, "Te": -1.21}, "mean_basin_volumes_Å3": {"Cs": 40.9, "Na": 10.9, "Th": 24.7, "Te": 52.9}}, "ground_state": {"method": "r²SCAN+rVV10", "program": "our DFT code", "energy_above_hull_meV_per_atom": 15, "magnetic_order": "none"}, "run_times": {"this_property": ["Our DFT code, r²SCAN+rVV10 single point with Bader charges (12 atoms, 80 k-points): 31 s on 16 vCPUs (Intel Xeon)."]}}